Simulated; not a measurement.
{"film": "amorphous Ga–Zn oxide (Ga:Zn = 1:1)", "defect": "one H in an oxygen vacancy", "method": "Plane-wave PAW DFT in VASP 6.6.1, with the potentials In_d, Ga_d_GW, Zn, O and H, at 450 eV, in a periodic amorphous cell of about 72 metal atoms, made self-consistent at the one k-point (¼, ¼, ¼). Each run begins with a rough one in PBEsol, which in a charged cell gives a BRMIX warning, as it starts from neutral atoms. Every run is a single point at a structure that r²SCAN relaxed in our DFT code, in a cell that a learned potential had quenched. A defect's structure is a minimum from a search about one site. It needn't be the lowest there, nor its charge the stable one. The cell has one defect for about 100 O, and a uniform background cancels any charge. Its O are matched to the perfect film's by the least movement, which also names any vacant site, and a distance from the defect is from the nearest of that site and its H. r²SCAN and LAK are meta-GGAs, and HSE06 is a screened hybrid. A shift is a core electron's binding energy, as XPS sees it, less its element's mean in the perfect cell. An initial-state shift has no hole, and is that of the depth of r²SCAN's 1s level, for the metals too. A shift with the hole comes from the cost in total energy of taking an electron from one atom's O 1s, In 3d, Ga 2p or Zn 2p shell and out of the cell, while the valence electrons relax, without spin, and the atoms and the other core electrons are held. That cost less the 1s level's depth is set against its mean over eight O, or two atoms of that metal, drawn at random from the perfect cell, and the difference is added to the initial-state shift. A defect's cell is aligned with the perfect one on the levels of the half of the atoms that lie furthest from the defect. The atoms described are any hydroxyl's O, the nearest metal to any H on metal and, where electrons are trapped, the nearby metal or pair of metals whose spheres gain most s electrons in r²SCAN. Beside an H, those must also match the metals that hold the electrons in our DFT code. If that leaves no O or no metal, the most changed one is added, which is that within 4 Å whose 1s level the defect moves most, up or down. In, Ga and Zn count as bonded to O within 2.65, 2.35 and 2.5 Å, and to H within 2.45, 2.2 and 2.25, and H to O within 1.3.", "film's_making": "The film is modelled by 8 cubic, periodic and stoichiometric cells of 162 atoms, with no surface and no hydrogen of their own. A learned potential cooled each from a melt, at 10 K/ps from 1,900 to 700 K, at no pressure. r²SCAN relaxed the cells to zero pressure, though a cube keeps a shear stress of about 1 GPa, and aged them: it put a vacancy (neutral, and +2) or a proton at each O, or a hydride beside each metal atom, relaxed, undid that and relaxed again, and kept any form that was over 0.04 eV lower with no O–O or metal–metal bond. A wider search can still find lower ones. A sputtered or ALD film isn't made so, and its structure may differ.", "known_errors": "An initial-state shift can have the wrong sign beside a defect: in our first 450 or so defects, r²SCAN's hole added 0.4 to 1.0 eV at a hydroxyl, and took 0.3 to 1.0 eV from a metal with trapped electrons, 0.2 ± 0.1 from a hydride's metal and 0.1 ± 0.2 from an O beside a vacancy. Beside a charged defect that was alone, with no free carriers, the shifts would be roughly 0.2 eV higher for each positive charge and lower for each negative one, which can be 100% of them, and that isn't added. The few drawn atoms leave the zero of the shifts with a hole unsure by about 0.04 eV, or 8% of a shift of 0.5 eV. In five defects' cells, a cutoff of 600 eV or four k-points moved r²SCAN's shifts by at most 0.01 eV, or 2% of their mean size. Between gases, such shifts were within about 5% of those of PySCF with all electrons, though each metal had only two or three gases. No larger cell was tried, and no second code has repeated a film.", "lab_check": "Against hydroxyls' measured O 1s shifts in eight crystalline hydroxides and oxyhydroxides, r²SCAN's were 14% (0.16 eV) off on average, mostly too small, which passes our bar of 25%. LAK's and HSE06's were 12% off. In amorphous InGaZnO₄, ZnGa₂O₄ and ZnAl₂O₄, seven separations of O 1s from a metal's line, less the same in that metal's own oxide, were 92% (0.23 eV) off in r²SCAN, which misses that bar, though the sources themselves scatter by 0.1 to 0.3 eV. The shifts of metal–metal bonds in GaSe and InSe had the right sign and were 33% too small, but are too few for a test. No shift at a vacancy or a hydride was checked.", "series": "XPS shifts: single H atoms in oxygen vacancies in amorphous Ga–Zn oxide (Ga:Zn = 1:1)", "cell": {"name": "cell 4, site 148", "atoms_with_no_defect": "Ga36 Zn36 O90", "side_Å": 12.64, "film's_density_g/cm³": 5.17}, "charge": "+1", "hydrogen_is": "H on metal", "metals_about_the_vacant_site_in_the_perfect_film": "Ga2Zn2", "atoms_within_4_Å_of_the_defect_or_described_below,_by_their_numbers_in_this_cell,_xyz_in_Å": "the vacant site: 0.07 -0.22 0.38; H 161: 0.00 0.00 0.00; Ga 21: 0.71 -0.95 -1.10; Ga 10: -1.55 1.03 0.96; O 154: -0.08 1.48 2.05; Zn 51: 1.77 0.85 1.67; Zn 71: 0.83 -2.03 1.78; O 108: 1.11 -2.47 -0.06; O 88: -2.65 0.28 -0.32; O 98: 1.86 0.15 -2.13; O 145: 2.46 -0.97 1.84; O 114: -0.23 -1.49 -2.58; O 138: 2.39 1.98 0.18; Zn 45: 1.64 2.15 -1.62; O 81: -0.19 2.60 -2.04; O 91: -2.35 0.41 2.62; O 147: -1.99 2.72 -0.04; O 150: -0.25 -2.12 3.25; Zn 57: -2.10 -1.66 2.82; O 115: -2.91 -2.31 1.21; Zn 60: 3.35 -2.18 0.50; Ga 22: -3.19 1.81 -1.22; Zn 41: -3.74 -1.29 -0.25; Zn 65: 0.89 -0.34 -3.88", "atoms": [{"line": "O 1s of atom 154", "is": "the most changed O within 4 Å", "neighbours_(and_how_many_O_each_metal_has)": "Ga at 1.88 Å (4 O), Ga at 1.89 Å (4 O), Zn at 1.99 Å (4 O)", "from_the_defect_Å": 2.38, "in_the_perfect_film": "Ga at 1.81 Å (4 O), Ga at 1.94 Å (5 O), Zn at 2.00 Å (5 O)", "moved_from_there_Å": 0.23, "initial-state_shift_in_r²SCAN_eV": 0.42, "of_which_the_change_from_the_perfect_film_eV": 0.62, "shift_with_the_hole_eV": {"r²SCAN": 0.25, "LAK": 0.28, "HSE06": 0.29}}, {"line": "Ga 2p of atom 21", "is": "the nearest metal to an H on metal", "neighbours": "O at 1.83, 1.89 and 1.90 Å; H at 1.62 Å; nearest metal Zn at 2.85 Å", "from_the_defect_Å": 1.62, "in_the_perfect_film": "O at 1.84, 1.85, 1.88 and 1.89 Å; nearest metal Zn at 2.84 Å", "moved_from_there_Å": 0.1, "initial-state_shift_in_r²SCAN_eV": 0.4, "of_which_the_change_from_the_perfect_film_eV": 0.29, "shift_with_the_hole_eV": {"r²SCAN": 0.23, "LAK": 0.22, "HSE06": 0.22}}], "other_atoms_within_4_Å": {"columns": "the atom (and its neighbours), its distance from the defect in Å, its initial-state shift in r²SCAN, and the change in that from the perfect film, in eV", "rows": ["Ga 10 (4 O and 1 H, was 5 O) 2.10 0.78 0.70", "Zn 51 (4 O, was 5 O) 2.39 0.21 0.43", "Zn 71 (3 O, was 4 O) 2.41 0.98 0.74", "O 108 (GaZn3) 2.52 0.42 0.29", "O 88 (Ga2Zn) 2.68 -0.14 0.32", "O 98 (GaZn3) 2.83 0.33 -0.05", "O 145 (Zn4) 2.90 0.03 0.41", "O 114 (Ga2Zn) 2.99 0.06 -0.06", "O 138 (Zn4) 3.11 -0.01 0.15", "Zn 45 (4 O) 3.15 -0.32 0.01", "O 81 (Ga2Zn) 3.31 -0.22 0.03", "O 91 (Ga2Zn) 3.35 0.33 0.18", "O 147 (Ga3Zn) 3.37 0.48 0.21", "O 150 (GaZn2) 3.46 0.14 0.15", "Zn 57 (4 O) 3.57 -0.23 -0.12", "O 115 (Zn3, was Zn4) 3.74 -0.70 -0.45", "Zn 60 (6 O) 3.82 -0.51 0.12", "Ga 22 (4 O) 3.86 0.10 0.14", "Zn 41 (4 O) 3.96 -0.46 -0.13", "Zn 65 (4 O) 4.00 0.37 -0.04"]}, "initial-state_shifts_in_r²SCAN_of_the_cell's_89_O": {"mean_change_from_the_perfect_film_of_the_12_within_4_Å_eV": 0.15, "greatest_eV": {"here": 1.16, "at_the_same_sites_in_the_perfect_film": 1.13}, "number_over_+0.8_eV": {"here": 3, "at_the_same_sites_in_the_perfect_film": 2}}, "rough_addition_to_the_shifts_beside_the_defect_if_it_were_alone,_with_no_background_or_free_carriers,_as_a_point_charge_in_the_film's_calculated_static_permittivity_eV": 0.24, "mean_seconds_for_one_hole_on_16_vCPUs,_with_the_last_two_starting_from_r²SCAN's_orbitals": {"the start in PBEsol": 188, "r²SCAN": 254, "LAK": 287, "HSE06": 2356}, "run_times": ["r²SCAN ground state, with core levels and field gradients, in VASP, 2 runs (162 atoms): 352 to 410 s each on 16 vCPUs (AMD EPYC, Intel Xeon).", "single points with a core hole in r²SCAN, then LAK, then HSE06, in VASP, 2 runs (162 atoms): 2,929 to 3,247 s each on 16 vCPUs (AMD EPYC).", "LAK ground state, with core levels and field gradients, in VASP (162 atoms): 575 s on 16 vCPUs (AMD EPYC).", "HSE06 ground state, with core levels and field gradients, in VASP (162 atoms): 2,358 s on 16 vCPUs (AMD EPYC)."]}